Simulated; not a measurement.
{"formula": "ScFe2C2", "space_group": "Fddd", "property": "relaxed structure and formation energy", "method": {"name": "r²SCAN", "program": "dft", "known_error": "On magnetic metals in our tests, it missed measured formation enthalpies by 0.08 eV per atom and volumes by 2% on average. Its competing phases and elements may have used any of our builds. Put on one zero, their energies agreed within 0.13 meV per atom in nine of ten, but about one magnetic run in fifty ended in another state."}, "notes": ["A learned potential took the relaxation's first steps, and DFT finished it. No distortion of lower symmetry was looked for, except any that an order of spins or orbitals brings, so the crystal may be unstable against one.", "The hull is built from a list of measured and predicted phases of these elements, in the same method. Most of those were relaxed by a learned potential and then loosely by DFT, which in a few left the potential's cell as it was.", "In our tests the cohesive energies of 22 transition metals missed by 0.4 eV per atom on average, and a compound carries its elements' errors in proportion.", "The states at the Fermi level are averaged over about 0.1 eV.", "The formation energy is relative to hcp Sc (ferromagnetic in r²SCAN, unlike the real metal; the moments lower that metal by about 40 meV per Sc atom), ferromagnetic bcc Fe and graphite.", "Our list of phases has no other structure of this formula, so none was compared.", "r²SCAN puts the magnetic metals Cr, Fe and Co too low in energy beside many of their compounds, so one that has been made can seem unstable, most of all where that element is among its competing phases. In our tests, the formation energies of CoSb, Co₂P, Zr₂Co, HfCo₂, FeGe, FeSi and Cr₃Si lay about 0.1 to 0.2 eV per atom above measured ones, but those of Pt's alloys with Cr or Fe (CrPt₃, FePt, FePt₃ and Fe₃Pt) lay about as far below."], "caution": "Some of these results are doubtful; see the notes after them.", "structure": {"origin_choice": 2, "cell": {"a": 6.011, "b": 8.016, "c": 8.549}, "sites": [["Sc", "8a", 0.125, 0.125, 0.125], ["Fe", "16g", 0.125, 0.125, 0.4876], ["C", "16f", 0.125, 0.428, 0.125]], "relaxed_in": "r²SCAN", "before_relaxation": {"source": "a calculated one from the Alexandria database", "space_group": "Fddd", "origin_choice": 2, "cell": {"a": 6.027, "b": 8.067, "c": 8.656}, "sites": [["Sc", "8a", 0.125, 0.125, 0.125], ["Fe", "16g", 0.125, 0.125, 0.4879], ["C", "16f", 0.125, 0.4287, 0.125]]}}, "values": {"formation_energy_eV_per_atom": -0.142, "energy_above_hull_meV_per_atom": 124, "cohesive_energy_eV_per_atom": 5.86, "band_gap_eV": 0.0, "states_at_fermi_level_per_eV_per_atom": 0.62, "unenhanced_sommerfeld_coefficient_mJ_per_K2_per_mol_of_atoms": 1.47, "density_g_per_cm3": 5.83, "volume_Å3_per_atom": 10.3, "magnetic_order": "ferromagnetic", "kind_of_order_is_decided_in_this_method": false, "net_moment_μB_per_formula_unit": 0.49, "dimensions_of_bonding": 3, "is_polar": false, "nearest_neighbours_Å": {"Fe–C": 1.83, "Sc–C": 2.43}, "neighbours": {"Sc": "6 C (2 at 2.43 and 4 at 2.65 Å), 10 Fe (4 at 2.68, 2 at 3.10 and 4 at 3.23 Å) and 4 Sc at 3.29 Å", "Fe": "4 C (2 at 1.83 and 2 at 1.97 Å), 3 Fe (1 at 2.35 and 2 at 2.51 Å) and 5 Sc (2 at 2.68, 1 at 3.10 and 2 at 3.23 Å) [FeC₄ tetrahedron, angles 97 to 120°]", "C": "4 Fe (2 at 1.83 and 2 at 1.97 Å) and 3 Sc (1 at 2.43 and 2 at 2.65 Å)"}, "lowest_mixture_of_other_formulas": [{"formula": "Sc3FeC4", "space_group": "Immm", "share_of_atoms": 0.533, "formation_energy_eV_per_atom": -0.499, "structure_is_from": "the Materials Project"}, {"formula": "Fe", "share_of_atoms": 0.333}, {"formula": "C", "share_of_atoms": 0.133}], "energy_above_that_mixture_meV_per_atom": 124}, "notes_on_the_results": {"notes": ["Through its 6 C, Sc shares edges with 4 Sc and 6 Fe, and corners with 4 Sc (Sc–C–Sc 162°) and 12 Fe. Through its 4 C, Fe shares edges with 3 Sc and 3 Fe, and corners with 6 Sc and 6 Fe (Fe–C–Fe 120 to 153°).", "The relaxed crystal is itself among the listed phases, one from Alexandria.", "The magnetic order is undecided, since the lowest states are too close to rank with confidence. DFT often gives a metal weak moments that the real one lacks, so this one's may not be real."]}, "run_times": {"relaxation_and_ground_state": ["The learned potential PET-OMat, first guess at the structure, which DFT may not use (10 atoms): 8 s on 4 vCPUs (AMD EPYC).", "r²SCAN single point, 6 runs (10 atoms): from 10 s (8×8×8 k-mesh, light settings) to 84 s (8×8×8 k-mesh, spin-polarised, light settings) on 4 vCPUs (AMD EPYC), summing to 3.6 min.", "r²SCAN single point, 15 runs (spin-polarised): from 9 s (10 atoms, 8×8×8 k-mesh, light settings) to 55 s (20 atoms, 256 k-points, light settings) on 16 vCPUs (AMD EPYC), summing to 6.7 min.", "r²SCAN relaxation, 4 runs (10 atoms): from 14 s (384 k-points, spin-polarised, 5 steps) to 39 s (7×7×7 k-mesh, spin-polarised, 13 steps) on 16 vCPUs (AMD EPYC), summing to 90 s.", "r²SCAN single point with band energies (10 atoms, 768 k-points, bands at 366 k-points, spin-polarised): 25 s on 16 vCPUs (AMD EPYC).", "Together these used 2.5 vCPU-hours."]}}